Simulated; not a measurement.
{"formula": "SrCrO4", "space_group": "I4_1/a", "property": "point defect", "of": {"defect": "interstitial Cr"}, "method": {"name": "r²SCAN supercell at one k-point, searched from several starting structures in PBEsol, corrected for its size, and set against HSE06's band edges", "program": "VASP 6.6.1, with our DFT code for the band edges and the permittivity, and pydefect 0.10.1 for the correction"}, "notes": ["Charges from +6 to 0 were calculated, in a supercell of 60 atoms whose images lie 10.3 Å apart. There, at one mean-value k-point, away from Γ, VASP relaxed 32 defect structures with PBEsol, and then, with r²SCAN, the best at each charge that the defect held. A relaxation stops, often at its first step in the second functional, once it is predicted to gain under 4 meV more in the first or 8 meV in the second, and that gain is counted. One that runs out of steps may have up to 50 meV left. The size correction (after Kumagai and Oba) uses a static permittivity of 8.1 to 12.0 by axis.", "Only its likeliest places were calculated, so a lower one may have been missed. Only the nearest neighbours are listed, so longer bonds may be left out.", "The remaining notes are on the crystal's structure and ground state.", "In a chromate or an alkali metal's vanadate, the gap in r²SCAN can be too wide, as four were by 15 to 23% in our tests."], "caution": "Some of these results are doubtful; see the notes after them.", "values": {"stable_charges": null, "transition_levels": null, "formation_energy_with_fermi_level_at_valence_band_top_eV": null, "formation_energy_with_fermi_level_in_mid_gap_eV": null}, "structure": {"origin_choice": 2, "cell": {"a": 5.189, "c": 12.325}, "sites": [["Sr", "4a", 0, 0.25, 0.125], ["Cr", "4b", 0, 0.25, 0.625], ["O", "16f", 0.1067, 0.0101, 0.6995]], "relaxed_in": "r²SCAN", "starting_structure": "a calculated one from the Open Quantum Materials Database"}, "ground_state": {"method": "r²SCAN", "program": "our DFT code", "energy_above_hull_meV_per_atom": 14, "magnetic_order": "none"}, "notes_on_the_results": {"notes": ["The band edges are HSE06's, by our DFT code, 3.8 eV apart. Aligned by the mean electrostatic potential, HSE06's valence-band top lies 0.68 eV below r²SCAN's, and its conduction-band bottom 0.47 eV above r²SCAN's, whose gap is 2.70 eV with the supercell's settings. Unless it is said below, a deep level stays put while those edges move, so its depth changes by that edge's shift.", "The defect's levels aren't settled, since at a charge of +6 the whole cell rearranged. Started from the same rearrangement, the perfect supercell gains nothing that matters in PBEsol, so the rearrangement is the defect's own, and reaches too far for this cell.", "The study goes on without counting those runs of the defect, so none of the numbers below is settled. That leaves no calculated state at a charge of +6, though one there may be stable. It may lie far lower, so any formation energy below may be far too high, and any charge beyond those that were calculated is a guess. As the Fermi level rises through the gap, the defect's charge goes from +5 to +4, then +3, then +2, then +1, then 0. (+5/+4) lies 0.16 eV above the valence-band top and 3.69 eV below the conduction-band bottom. (+4/+3) lies 0.52 eV above the valence-band top and 3.33 eV below the conduction-band bottom. (+3/+2) lies 1.22 eV above the valence-band top and 2.63 eV below the conduction-band bottom. (+2/+1) lies 1.99 eV above the valence-band top and 1.86 eV below the conduction-band bottom. (+1/0) lies 2.57 eV above the valence-band top and 1.28 eV below the conduction-band bottom.", "At a charge of +4, with two unpaired electrons and 71% of the atoms' spin on one Cr, it has 4 O at 1.63 to 1.96 Å, and one Cr atom has moved 1.1 Å away from it. At a charge of +3, with three unpaired electrons and 89% of the atoms' spin on one Cr, it has 6 O at 1.93 to 2.00 Å. At a charge of +5, with one unpaired electron and 77% of the atoms' spin on one Cr, it has 3 O at 1.59 to 1.90 Å, and one Cr atom has moved 1.1 Å away from it. At a charge of +2, with two unpaired electrons and 69% of the atoms' spin on one Cr, it has 6 O at 1.88 to 2.05 Å. At a charge of +1, with one unpaired electron and 54% of the atoms' spin on one Cr, it has 6 O at 1.91 to 2.03 Å.", "Formation energy, not settled: 1.14 eV with the Fermi level in mid-gap (−4.61 eV at the valence-band top and 1.85 eV at the conduction-band bottom), under the conditions of growth that favour the defect most, with a chemical potential, counted from the element at 0 K, of −3.52 eV for Cr, in equilibrium with solid SrCr₂O₄ from the Materials Project. Under the conditions that favour it least, it costs 2.46 eV more. Where the energy is below zero, the defect would form until it had moved the Fermi level.", "At a charge of +1 the defect can capture a hole from the valence-band top, which frees 1.99 eV. Its luminescence isn't settled, since its levels aren't, so these numbers are only for information. The atoms then move, by 1.4 amu^½ Å in mass-weighted distance, and give 0.55 eV to phonons, so the emission peaks at 1.45 eV. Of that relaxation, 0.31 eV is the correction for the cell's size, mostly for the ions' polarisation beyond it. The motion and its forces are only those within the cell. By the forces that set off that motion, the phonons' mean energy is 72 meV, and so the Huang–Rhys factor is 7.7. That makes the band 0.47 eV wide at half its height in the cold, and 0.50 eV at 300 K. The two states' parabolas cross 0.95 eV up, which is the classical barrier to capture without light. Any error in HSE06's gap passes into these energies.", "At a charge of +6 and +5 at least one starting structure didn't settle, or rearranged the whole cell, and is left out. Where Cr has a partly filled d or f shell, its levels are less sure, since r²SCAN misplaces such a shell. The spin isn't settled, since with three unpaired electrons the charge of +1 lies only about 0.04 eV higher than with one; and with four unpaired electrons the charge of 0 lies only about 0.02 eV higher than with two. No run was made at a negative charge, since the search stops where PBEsol shows no level of the defect's own for more electrons, so such a state isn't ruled out. That near the valence-band top, and at so high a charge, (+5/+4) may not lie in the gap at all, given the error of the correction for the cell's size. At a charge of +5 the correction for the cell's size is 5.3 eV. It takes the charge as a point, and hasn't been tested here at so high a charge, so what rests on that state is less sure than usual.", "These further numbers aren't settled. A state at a charge of +6 isn't counted, since the whole cell rearranged. If it is counted, then by r²SCAN's own states, at +6, +5, +4, +3, +2, +1 and 0, the uncounted state at a charge of +6 misses being stable by 0.10 eV.", "The remaining notes are on the crystal's structure and ground state.", "The crystal lies 14 meV per atom above another structure of this formula, a measured one (COD 9014695) in space group P2_1/c."], "on_the_method": {"known_error": "This sort of defect wasn't checked systematically, but donors' levels deeper than 0.1 eV were 0.4 eV from measured ones on average, and anion vacancies' 0.6 eV; formation energies were 0.5 eV off for Schottky and Frenkel pairs, nearly all in halides, and a like calculation of neutral oxygen vacancies was 0.8 eV off."}}, "run_times": {"this_property": ["Our DFT code, r²SCAN single point (12 atoms, 75 k-points): 6 s on 4 vCPUs (Intel Xeon 6975P-C).", "Our DFT code, HSE06 single point with band energies (12 atoms, 75 k-points, bands at 2 k-points): 30 s on 16 vCPUs (Intel Xeon).", "Our DFT code, r²SCAN single point with band energies (12 atoms, 128 k-points, bands at 4 k-points): 11 s on 4 vCPUs (Intel Xeon).", "Our DFT code, r²SCAN DFPT Γ-point phonons, permittivity and Born charges with their ground state (12 atoms, 128 k-points, further k-points of its own for the field's response): 23 s on 16 vCPUs (AMD EPYC).", "pydefect, finite-size charge corrections, 40 runs: 2 to 3 s each on 4 vCPUs, summing to 88 s.", "Its runs, timed or not, include those on the perfect crystal, and any on an element, but not those behind its hull of competing phases."]}}